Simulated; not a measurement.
{"formula": "Nb2NiSe4S2", "space_group": "C2/m", "property": "one free layer's structure and bands, and the energy to peel it off the crystal", "method": {"name": "r²SCAN+rVV10", "program": "dft", "known_error": "In our tests its exfoliation energies lay within the wide scatter of measurements for three crystals and 35% under the one measurement for a fourth, and of gapless layers only graphene has been compared, whose work function it put 0.3 eV too low."}, "notes": ["The layer's values leave out spin–orbit coupling.", "The shortest contact between the crystal's layers is Se–Se.", "The layer was relaxed with about 14 Å of vacuum between its images, keeping its symmetry, and wasn't tested for distortions or unstable vibrations. Its cell is converged to about 0.3% by its stress, with any steps made between relaxations in fixed cells.", "The space group and the ground state are the bulk crystal's, as are the sizes of the errors in the later notes, though their warnings about the method hold for the layer too."], "caution": "Some of these results are doubtful; see the notes after them.", "structure": {"free_layer": {"layer_group_in_its_standard_setting": "c2/m11", "cell": {"a": 3.363, "b": 9.185, "gamma": 100.55}, "columns": ["element", "x", "y", "height_Å"], "atoms": [["Ni", 0.0, 0.0, 0.0], ["Nb", 0.3498, 0.6997, -0.456], ["Nb", 0.6502, 0.3003, 0.456], ["Se", 0.9262, 0.8525, -1.889], ["Se", 0.1028, 0.2056, -1.367], ["Se", 0.8972, 0.7944, 1.367], ["Se", 0.0738, 0.1475, 1.889], ["S", 0.7585, 0.5171, -1.266], ["S", 0.2414, 0.4829, 1.266]], "relaxed_in": "r²SCAN+rVV10"}, "bulk_crystal": {"cell": {"a": 12.527, "b": 3.368, "c": 10.256, "beta": 118.89}, "sites": [["Ni", "2a", 0, 0, 0], ["Nb", "4i", 0.3165, 0, 0.7052], ["Se", "4i", 0.0037, 0, 0.228], ["Se", "4i", 0.2103, 0, 0.1197], ["S", "4i", 0.3345, 0, 0.4626]], "relaxed_in": "r²SCAN+rVV10", "starting_structure": "a calculated one from the Open Quantum Materials Database"}}, "values": {"exfoliation_energy_meV_per_Å2": 21.0, "exfoliation_energy_meV_per_atom": 71, "layer_band_gap_eV": 0.0, "layer_states_at_fermi_level_per_eV_per_atom": 0.22, "layer_band_overlap_eV": 0.62, "layer_work_function_eV": 5.36, "layer_magnetic_order": "none", "layer_thickness_between_outermost_nuclei_Å": 3.78, "layer_strain_when_freed_percent": {"least": -0.5, "greatest": -0.1}, "layer_spacing_in_the_crystal_Å": 6.2, "shortest_contact_between_layers_Å": 3.49}, "ground_state": {"method": "r²SCAN+rVV10", "program": "dft", "energy_above_hull_meV_per_atom": 40, "magnetic_order": "none"}, "notes_on_the_results": {"notes": ["The layer's bands overlap only slightly, and the method makes gaps too narrow, so the real layer may have one."]}, "run_times": {"this_property": ["r²SCAN+rVV10 single point, 14 runs (9 atoms): from 9 s (102 k-points, cell with vacuum) to 54 s (1,122 k-points) on 16 vCPUs, summing to 6.7 min.", "r²SCAN+rVV10 relaxation in a fixed cell, 4 runs (9 atoms, 102 k-points, cell with vacuum): from 13 s (4 steps) to 20 s (5 steps) on 16 vCPUs (AMD EPYC), summing to 67 s.", "r²SCAN+rVV10 single point with band energies, 2 runs (9 atoms, 102 k-points, cell with vacuum): 12 s (bands at 25 k-points) and 16 s (bands at 114 k-points) on 16 vCPUs (AMD EPYC).", "Together these used 2.2 vCPU-hours."]}}